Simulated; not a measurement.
{"formula": "Na3La2(BO3)3", "space_group": "Amm2", "property": "lattice thermal conductivity", "of": {"temperature_K": 300}, "method": {"name": "harmonic phonons by finite displacements in r²SCAN", "program": "Our DFT code for the forces and phonopy 4.13 for the interpolation, with our own scripts for the force constants and sums", "known_error": "In our tests of r²SCAN, 11 of 136 crystals with a measured structure had an imaginary mode, and in 7 crystals whose lowest mode was at 20i to 73i cm⁻¹, VASP's lay within 9 cm⁻¹ of it."}, "notes": ["Wavevectors q are in the reciprocal axes of the conventional cell.", "The remaining notes are on the crystal's structure and ground state.", "The gap in r²SCAN is typically 20 to 30% too narrow, by our tests."], "structure": {"cell": {"a": 5.145, "b": 11.321, "c": 7.293}, "sites": [["Na", "2a", 0, 0, 0], ["Na", "2a", 0, 0, 0.4152], ["Na", "2b", 0.5, 0, 0.664], ["La", "4e", 0.5, 0.2128, 0.2892], ["B", "2b", 0.5, 0, 0.0614], ["B", "4d", 0, 0.215, 0.6118], ["O", "2b", 0.5, 0, 0.252], ["O", "4d", 0, 0.1744, 0.1923], ["O", "4e", 0.5, 0.1048, 0.9691], ["O", "8f", 0.233, 0.1586, 0.5774]], "relaxed_in": "r²SCAN", "starting_structure": "a calculated one from the Materials Project"}, "values": {"conductivity_W_per_m_K": null}, "ground_state": {"method": "r²SCAN", "program": "our DFT code", "energy_above_hull_meV_per_atom": 0, "magnetic_order": "none"}, "notes_on_the_results": {"notes": ["No conductivity was calculated, since the Boltzmann equation needs every phonon to be real.", "There are imaginary modes at 3 of the 6 wavevectors that were calculated. The lowest calculated mode is 93i cm⁻¹ at q = (1/2, 1/2, 1/2). It has 66% of its kinetic energy on O and 29% on Na. O moves furthest. So the crystal would distort at 0 K, unless zero-point motion prevents it. Heat can make such a structure stable, which harmonic phonons can't show."]}, "run_times": {"this_property": ["Our DFT code, r²SCAN single point, 33 runs (17 atoms, 64 k-points): 15 to 20 s each on 4 vCPUs (AMD EPYC), summing to 10 min.", "Our DFT code, r²SCAN single point, 103 runs (34 atoms, 32 k-points): 7 to 19 s each on 16 vCPUs (AMD EPYC), summing to 25 min.", "Our DFT code, r²SCAN DFPT permittivity and Born charges with their ground state (17 atoms, 48 k-points, further k-points of its own for the field's response): 14 s on 16 vCPUs (AMD EPYC).", "phonopy, phonon spectrum and thermal properties from given force constants (17 atoms): 12 s on 4 vCPUs (Intel Xeon).", "phonopy, phonon density of states from given force constants (17 atoms): 4 s on 4 vCPUs (Intel Xeon).", "Together these used 7.5 vCPU-hours."]}}